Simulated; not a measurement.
{"formula": "La5AsSe4", "space_group": "I4/mmm", "property": "Bader charges", "method": {"name": "r²SCAN+rVV10, with Bader's analysis of the density", "program": "our DFT code", "known_error": "In our tests on over 100 crystals, our DFT code's and VASP's mean charges of an element differed by 0.01 e in the median, and by about 0.3 e at most, in perchlorates, where our DFT code's match a calculation with all the electrons."}, "notes": ["Sites are numbered by element in the order of the structure's list, and are given only where an element's atoms differ by 0.05 e or more.", "A Bader charge is not an oxidation state: in a salt it's usually smaller, and in an alloy it also counts how the atoms share the space.", "Our own script averages the atoms' charges, and gives any maximum of the density on a bond between two like atoms of a non-metal or metalloid to those atoms.", "Electrons between the atoms, as in an electride, count as an atom's unless the density has a maximum there."], "values": {"mean_charges_e": {"La": 1.57, "As": -1.78, "Se": -1.52}, "charges_of_unlike_sites_e": {"La1": 1.6, "La2": 1.54, "La3": 1.58, "Se1": -1.49, "Se2": -1.54}, "mean_basin_volumes_Å3": {"La": 23.4, "As": 34.8, "Se": 33.0}}, "structure": {"cell": {"a": 4.313, "c": 30.482}, "sites": [["La", "2a", 0, 0, 0], ["La", "4e", 0, 0, 0.2011], ["La", "4e", 0, 0, 0.4011], ["As", "2b", 0, 0, 0.5], ["Se", "4e", 0, 0, 0.1006], ["Se", "4e", 0, 0, 0.3006]], "relaxed_in": "r²SCAN+rVV10", "starting_structure": "a calculated one from the Alexandria database"}, "ground_state": {"method": "r²SCAN+rVV10", "program": "our DFT code", "energy_above_hull_meV_per_atom": 6, "magnetic_order": "none"}, "run_times": {"this_property": ["Our DFT code, r²SCAN+rVV10 single point with Bader charges (10 atoms, 324 k-points): 56 s on 4 vCPUs (AMD EPYC)."]}}